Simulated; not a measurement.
{"formula": "V3Fe8Al", "space_group": "P3m1", "property": "magnetic ground state among collinear orders", "method": {"name": "r²SCAN", "program": "dft", "known_error": "On metals of V to Ni other than oxides and halides in our tests, it told rightly whether a magnet has a net moment or is an antiferromagnet in 82 of 96, made strong magnets' net moments 14% too large on average, and gave moments to 13 of 22 that have no magnetic order. Its competing phases and elements may have used any of our builds. Put on one zero, their energies agreed within 0.13 meV per atom in nine of ten, but about one magnetic run in fifty ended in another state."}, "notes": ["The moments are spins alone, and a site's is that within a sphere whose radius is about 0.4 of its atom's shortest bond.", "A label such as V1 counts that element's sites, in the structure's order.", "Moments that are too large can reverse the polarisation's sign, as they do in iron.", "r²SCAN puts the magnetic metals Cr, Fe and Co too low in energy beside many of their compounds, so one that has been made can seem unstable, most of all where that element is among its competing phases.", "In our tests r²SCAN made most magnetic metals' net moments too large, a few by over half. A weak moment can be several times too large, and even a large one may not be real."], "caution": "Some of these results are doubtful; see the notes after them.", "values": {"magnetic_order": "ferrimagnetic", "kind_of_order_is_decided_in_this_method": true, "net_moment_μB_per_formula_unit": 11.57, "magnetisation_T": 0.88, "site_moments_μB": {"V1": -2.03, "V2": -2.18, "V3": -2.1, "Fe1": 2.3, "Fe2": 2.45, "Fe3": 2.48, "Fe4": 2.49, "Al": -0.09}, "spin_polarisation_at_fermi_level_percent": -50, "list_of_orders": [{"order": "the ground state's order (spins opposed in none of the Fe1–Fe3 pairs at 2.37 Å, none of the Fe1–Fe4 pairs at 2.37 Å, none of the Fe2–Fe4 pairs at 2.39 Å, all of the Fe4–V1 pairs at 2.70 Å, all of the Fe4–V2 pairs at 2.73 Å and all of the Fe4–V3 pairs at 2.77 Å)", "energy_meV_per_magnetic_atom": 0}, {"order": "spins opposed in none of the Fe1–Fe3 pairs at 2.37 Å, none of the Fe1–Fe4 pairs at 2.37 Å, none of the Fe2–Fe4 pairs at 2.39 Å, all of the Fe4–V1 pairs at 2.70 Å, none of the Fe4–V2 pairs at 2.73 Å and all of the Fe4–V3 pairs at 2.77 Å (0.5 to 2.0 μB on V)", "energy_meV_per_magnetic_atom": 30}, {"order": "spins opposed in all of the Fe1–Fe3 pairs at 2.37 Å, none of the Fe1–Fe4 pairs at 2.37 Å, none of the Fe2–Fe4 pairs at 2.39 Å, all of the Fe4–V1 pairs at 2.70 Å, none of the Fe4–V2 pairs at 2.73 Å and all of the Fe4–V3 pairs at 2.77 Å (1.3 to 1.9 μB on V)", "energy_meV_per_magnetic_atom": 41}]}, "structure": {"cell": {"a": 4.783, "c": 7.694}, "sites": [["V", "1a", 0, 0, 0], ["V", "1a", 0, 0, 0.3901], ["V", "1b", "1/3", "2/3", 0.5153], ["Fe", "1c", "2/3", "1/3", 0.4468], ["Fe", "1c", "2/3", "1/3", 0.9493], ["Fe", "3d", 0.4969, 0.5031, 0.1994], ["Fe", "3d", 0.8344, 0.1656, 0.6971], ["Al", "1b", "1/3", "2/3", 0.8874]], "relaxed_in": "r²SCAN", "starting_structure": "a guess, made by putting other elements into a known structure and scaling its cell"}, "ground_state": {"method": "r²SCAN", "program": "dft", "energy_above_hull_meV_per_atom": 147}, "notes_on_the_results": {"notes": ["By their coarse meshes of k-points, the list's energies can be several meV off.", "The polarisation is averaged over about 0.1 eV, and is negative since it favours the minority spin.", "Spins are parallel out to 2.44 Å, and opposed in all of the Fe4–V1 pairs at 2.70 Å and in all of the Fe4–V2 pairs at 2.73 Å.", "This is the lowest state found from 62 collinear starts. The list's distances and energies, per V or Fe atom, are from rougher runs with fewer k-points, on the structure relaxed from parallel spins. Some spins of a parallel start turned over by themselves, so there is no relaxed parallel state to compare with. The list leaves out further states, from +41 up."]}}